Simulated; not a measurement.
{"step": "CH* → C* + H*", "face": "NiSi(010)", "about": "Part of a network of reactions for the thermal atomic layer deposition of NiSi on itself. The slab was cut from the crystal at rev-vdW-DF2's lattice (a = 5.156, b = 3.364, c = 5.600 Å), and is 6.7 Å thick, with its lowest 40% of atoms held and Ni and Si outermost. In rev-vdW-DF2 its surface energy is 16% above that of the lowest face that was tried, (111), at chemical potentials midway between those of the film's equilibria with its two neighbouring solids. In rev-vdW-DF2's tests of this slab with Cl, CO and an adatom, a finer k-mesh than the energies' moved an energy of adsorption by up to 0.01 eV (0.9%), a wider cell (where the site was the same) by 0.05 eV (3.9%), and more held layers by 0.03 eV (2.3%), where the percentages are of those energies' mean size. Large adsorbates in the wide cell also shift the top atoms sideways, by up to 0.5 Å, which those tests don't cover. ", "method": "Plane-wave PAW DFT in our DFT code. rev-vdW-DF2 made the structures and vibrations, from starts that learned potentials proposed, and r²SCAN+rVV10, optB88-vdW and RPBE are single points on those structures. optB88-vdW is close kin to rev-vdW-DF2, so their agreement shows little, and RPBE has no dispersion, so it binds large fragments too weakly. A star marks what is adsorbed. Each fragment is alone in its cell on a clean face, where a film that grows is crowded and rough. Energies are electronic, with no zero-point energy unless they say so. The slab is Ni40Si40, with its lowest 32 atoms held, in a cell of 1.16 nm² by 22.5 Å, with a dipole correction. Its k-mesh is 2×2 shifted for structures and 3×3 shifted for energies, which are extrapolated from a Gaussian smearing of 0.2 eV. Each energy had a search for lower electronic states. rev-vdW-DF2's also tested for a magnet, and the other methods have spin only where it found one. Wavenumbers are with the slab held still, so by the reduced mass the stretch of a bond to one of its atoms is too low, by up to about half where that atom is much the lighter. Reactants and products are each at their lowest found, and apart, from runs that aren't among those timed here. Atoms count as bonded within 1.22 times the sum of their covalent radii plus 0.1 Å, and hollows of different stacking aren't told apart.", "search": "The learned potential PET-MAD began 18 scans and 40 guesses with the bonds half made, and refined the lowest, which it also tried at 24 other places. Another learned potential climbed from 32 copies of the lowest tops. DFT tried 1 of the lowest paths, and a lower one may exist. Moves between sites and conformers are taken to be faster than the step. One calculator jumped between all these structures, which is the likely cause of any warning on its trajectory's energy.", "known_errors": ["Against 15 barriers of small molecules on Ru, Rh, Ir and NiAl, derived from measurements (three are those of functionals that match molecular beams, one of them RPBE), the mean absolute error was 0.41 eV (46% of the mean size) in rev-vdW-DF2, 0.50 (55%) in r²SCAN+rVV10, 0.35 (39%) in optB88-vdW and 0.16 (18%) in RPBE. On average rev-vdW-DF2 put the 7 from the gas 0.56 eV (77%) too low, the 5 splittings on the surface 0.29 eV (31%) too low and the 3 recombinations 0.28 eV (22%) too high. In rev-vdW-DF2, 29 differences between them of over 0.2 eV (0.87 on average) were 58% off, and 86% had the right sign. So rev-vdW-DF2 missed our pass mark (0.2 eV and 25%, with differences under 50% off and 85% right in sign). RPBE met it. Trends between faces are barely tested. No measured case had a halogen, a precursor or a large ligand, or was on Mo or a silicide.", "A random 162 steps were searched again on PET-MAD alone, about three times as hard and from another seed. In rev-vdW-DF2 its top was over 0.1 eV lower (about 14% of a typical barrier) in 24, and that much higher in 11. Only 10 of the lower ones were converged saddles that lead to the products, and those were at most 0.5 eV lower.", "As a test of the program alone, VASP made r²SCAN+rVV10 single points on the same structures for 1099 steps of smaller fragments without spin. Its barriers differed from our DFT code's by a mean 0.004 eV (0.6% of their mean size), and by at most 0.03."], "outcome": "The top is a saddle that was converged on DFT's forces, with a negative curvature along its mode. DFT relaxations from its two sides gave the structures before and after it. Those could stop at 0.05 eV/Å, so either may be a shelf and no true minimum.", "top_above_the_reactants_eV": {"rev-vdW-DF2": 0.96, "r²SCAN+rVV10": 1.01, "optB88-vdW": 1.04, "RPBE": 1.08, "range": "0.12 eV, 12% of their mean size (0.08 eV without RPBE)"}, "reaction_energy_eV": {"rev-vdW-DF2": 0.46, "r²SCAN+rVV10": 0.38, "optB88-vdW": 0.47, "RPBE": 0.55, "range": "0.17 eV, 37% of their mean size (0.09 eV without RPBE)", "signs": "agree"}, "rates": {"about": "By transition-state theory, at kT/h over the highest in free energy of the top and the two sides, with no tunnelling, diffusion or count of equivalent paths. Where two fragments meet, a constant is per site, and is to be multiplied by both coverages. The adsorbate's atoms vibrate harmonically on a rigid slab, with imaginary modes and those under 50 cm⁻¹ raised to that, which understates the entropy of what is loosely bound.", "°C": [200, 300, 400], "forward": {"rev-vdW-DF2_zero_point_change_to_the_top_eV": -0.12, "rev-vdW-DF2_prefactor_over_the_top_at_300_°C_per_s": "8.3e+12", "log10_rate_constant_per_s": {"rev-vdW-DF2": [3.9, 5.5, 6.7], "r²SCAN+rVV10": [3.4, 5.1, 6.3], "optB88-vdW": [3.1, 4.9, 6.1], "RPBE": [2.7, 4.5, 5.8], "range": [1.2, 1.0, 0.9], "range_without_RPBE": [0.8, 0.6, 0.6]}}, "backward": {"rev-vdW-DF2_zero_point_change_to_the_top_eV": -0.06, "rev-vdW-DF2_prefactor_over_the_top_at_300_°C_per_s": "8.4e+12", "log10_rate_constant_per_s": {"rev-vdW-DF2": [8.1, 9.0, 9.6], "r²SCAN+rVV10": [6.7, 7.8, 8.6], "optB88-vdW": [7.5, 8.5, 9.2], "RPBE": [7.9, 8.8, 9.4], "range": [1.4, 1.2, 1.0], "range_without_RPBE": [1.4, 1.2, 1.0]}}}, "in_rev-vdW-DF2": {"apart": {"CH*": "C to 1 Ni and 2 Si", "C*": "C to 2 Ni and 2 Si", "H*": "H to 1 Si"}, "along_the_path": {"before": {"eV_against_the_top_on_the_structures_mesh": -0.97, "parting_C1–H2_Å": 1.12, "bonded": "C to 2 Ni and 2 Si"}, "top": {"eV_against_the_top_on_the_structures_mesh": 0.0, "parting_C1–H2_Å": 1.78, "bonded": "C to 2 Ni and 2 Si; H to 1 Ni"}, "after": {"eV_against_the_top_on_the_structures_mesh": -0.16, "parting_C1–H2_Å": 2.41, "bonded": "C to 2 Ni and 2 Si; H to 2 Ni"}}, "at_the_top": {"bonds_to_the_slab_Å": {"C1–Si(s)": [1.82, 1.83], "C1–Ni(s)": [1.96, 2.16], "H2–Ni(s)": [1.55]}, "bader_charge_e": -1.84, "bader_charges_e": {"C1": -1.79, "H2": -0.06}, "work_function_eV": {"clean": 5.01, "with_it": 5.0}, "d_band_centre_of_the_bonded_atoms_when_clean_eV": -2.02, "largest_move_of_a_slab_atom_Å": 0.23, "wavenumbers_cm-1": "884i 376 503 597 826 1585", "structure_Å": "C1 0.00 0.00 0.49; H2 1.22 1.26 0.83; Ni(s) -0.20 -0.02 -1.66; Si(s) 0.37 -1.75 0.18; Si(s) -1.52 0.96 0.10; Ni(s) 1.90 0.13 0.00"}}, "run_times": ["a search for a fragment's poses with the learned potential PET-MAD (82 atoms): 126 s on 16 vCPUs (AMD EPYC).", "a search for a step's saddles with the learned potential PET-MAD (82 atoms): 693 s on 16 vCPUs (Intel Xeon).", "rev-vdW-DF2 search for a saddle and its ends in our DFT code, with the learned potential PET-MAD choosing the steps (82 atoms): 791 s on 16 vCPUs (Intel Xeon).", "rev-vdW-DF2 relaxation of a slab in our DFT code (80 atoms): 40 s on 16 vCPUs (Intel Xeon).", "rev-vdW-DF2 single point on a slab in our DFT code, with a search for lower electronic states, 3 runs (80 to 82 atoms): 25 to 515 s each on 16 vCPUs (AMD EPYC, Intel Xeon).", "r²SCAN+rVV10 single point on a slab in our DFT code, with a search for lower electronic states, 2 runs (80 to 82 atoms): 139 to 243 s each on 16 vCPUs (AMD EPYC, Intel Xeon).", "optB88-vdW single point on a slab in our DFT code, with a search for lower electronic states, 2 runs (80 to 82 atoms): 48 to 52 s each on 16 vCPUs (AMD EPYC, Intel Xeon).", "RPBE single point on a slab in our DFT code, with a search for lower electronic states, 2 runs (80 to 82 atoms): 28 to 34 s each on 16 vCPUs (AMD EPYC).", "searches for saddles and their ends with a learned potential, and not DFT (82 atoms): 17 s on one shared H100.", "rev-vdW-DF2 force constants of an adsorbate by finite differences in our DFT code (82 atoms): 304 s on 16 vCPUs (Intel Xeon)."]}